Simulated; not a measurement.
{"material": "amorphous SiO₂/largely crystalline HfO₂ with an oxide layer of 75% Zr and 25% Dy", "family": "dipole layers between amorphous silica and largely crystalline hafnia", "design": {"dopant": "Dy", "codopant": "Zr", "share": 75}, "added_cations_1e14_per_cm2": {"Dy": 1.81, "Zr": 5.44}, "method": "Learned potentials made this structure. NEP89 quenched the two films, and PET-MAD relaxed them, and then, with every mass set to 25 u, melted the middle of the stack at 5000 K, held it at 3200 K for 4.5 ps, cooled it to 1400 K in 9 ps and then to 100 K, and relaxed it. r²SCAN in our DFT code at 500 eV (PAW, Γ point, dipole correction) then relaxed it for up to 12 steps, towards 0.12 eV/Å. Atoms tagged 0 stayed where the potentials put them, and those tagged 2 moved as one body. The undoped stacks' and crystalline oxides' values were calculated beforehand in our DFT code, with the same PAW files. A threshold shift is the vacuum step of a blank, which is the same stack with a layer of HfO₂, less this stack's. The learned potential is poor for open 4f shells, so it melted Y in place of Dy, and only the DFT relaxation tells the two apart. There Dy is trivalent, with its 4f electrons held in the core, so their levels are left out of the gap.", "check_against_measurements": "This method missed its check: for six elements, differences between mean shifts were 0.32 V off, where 0.25 was allowed and predicting no change gives 0.44. That supports a large change's direction, and not its size. The other quantities are unchecked. Measured with Dy alone, in other stacks: about −0.25 V from a 1 nm cap, of which an unknown share reached the interface (Van Elshocht et al., Journal of Vacuum Science and Technology B 27, 209, 2009). No measured shift was compared for Zr.", "limits": "There is no silicon channel, gate metal or fixed charge, and the layer was put at the interface by hand. The potentials have no explicit long-range electrostatics. PET-MAD's energies favour large dipoles more than r²SCAN's do, so it probably exaggerates differences between layers. The slab's free faces can set its gap. The melt's height is fixed by an assumed volume for each oxide, which the added thickness mostly repeats.", "note": "This is one small glass. Its step scatters from glass to glass by 0.6 to 1.2 V, depending on the layer, so only the mean of many is a prediction. A state's shares are as our DFT code divides it among the atoms, and another division would give other shares.", "caution": "Some of these results are doubtful; see the notes after them.", "zero_of_the_shifts": "The blank only adds HfO₂ to HfO₂, which should shift nothing, yet its vacuum step lies 0.26 ± 0.05 V from that of the stack with no layer, for an unknown cause. So the zero of these shifts is unsure by about that much, and those from the blank were mostly more negative than the measured ones. This layer's mean shift is negative from the blank and positive from the stack with no layer, so the calculation doesn't show which way it moves a threshold.", "threshold_shift_of_all_cells_V": {"mean": -0.199, "standard_error": 0.063, "cells": 128, "mean_from_the_stack_with_no_layer": 0.065}, "r2SCAN": {"vacuum_step_hafnia_less_silica_eV": -1.25, "slab_gap_eV": 4.307, "highest_filled_state_shares": {"Si": 0.0, "O": 0.95, "Hf": 0.05, "Zr": 0.0, "Dy": 0.0}, "lowest_empty_state_shares": {"Si": 0.0, "O": 0.41, "Hf": 0.44, "Zr": 0.14, "Dy": 0.0}, "threshold_shift_V": -0.278, "largest_force_left_eV_per_angstrom": 0.113, "dopants": {"Dy": {"effective_coordination_number": 5.08, "oxygen_bond_angstrom": 2.246, "share_of_its_oxygens_on_Si": 0.42, "share_of_its_oxygens_on_Hf": 0.42}, "Zr": {"effective_coordination_number": 4.99, "oxygen_bond_angstrom": 2.066, "share_of_its_oxygens_on_Si": 0.18, "share_of_its_oxygens_on_Hf": 0.55}}, "Si_O_Si_bridges": 45, "oxygens_on_one_Si": 6, "O_O_bonds": 0}, "structure_from_the_learned_potentials": {"cell_angstrom": [10.5, 10.5, 29.0], "elements": "Si O O O O O O O O O Si O Si O O Si Si Si O O O O Si O O O O O Si O O Si O O O Si Si O O O O O O O O Si O Si O O Si Si Si O Si Si Si Si O O Si O O Si O O O Si O O Si O O O Hf Hf Hf O O Hf Hf O O O O Hf O O O Hf O O Hf O O O Hf O O Hf Hf Hf O Hf O O O O Hf O Hf O O O Hf Hf O O O O Hf O Hf O Hf O O O O Hf O O O O O O O Hf O O O O Hf Hf O O Zr O O O O Zr O O Dy O Zr O O O O O Zr Dy Zr Zr O", "tags": "10111111100010110000100100100100111111000100100010111111100011001100011121121111111122221112121212122121122122222111212221212212122211211121122211111111111111111111111", "positions_angstrom": [[6.809, 4.177, 11.246], [1.604, 3.578, 8.484], [9.126, 1.688, 9.258], [2.754, 3.453, 11.048], [7.256, 5.597, 11.938], [8.057, 9.834, 9.83], [6.635, 0.419, 11.947], [5.843, 4.652, 10.033], [5.495, 9.284, 10.318], [5.848, 6.997, 8.847], [1.526, 3.075, 6.951], [8.261, 9.441, 5.22], [9.338, 2.301, 10.721], [1.726, 1.472, 6.886], [9.613, 6.782, 11.921], [0.321, 7.519, 12.686], [8.939, 3.014, 5.866], [4.393, 4.19, 6.893], [9.164, 0.213, 7.343], [5.529, 4.785, 5.835], [4.772, 1.278, 10.381], [5.599, 0.946, 6.048], [9.341, 0.075, 5.725], [10.467, 9.107, 12.736], [7.541, 5.536, 7.404], [2.897, 3.779, 6.287], [4.301, 1.38, 13.065], [0.413, 10.182, 5.463], [8.28, 0.438, 8.663], [1.777, 7.236, 12.017], [4.138, 5.215, 8.126], [7.196, 8.347, 5.852], [0.297, 3.024, 10.816], [7.426, 8.265, 11.766], [0.515, 10.07, 10.342], [0.165, 0.006, 11.898], [1.612, 9.363, 9.343], [5.973, 3.072, 12.101], [1.435, 9.415, 7.703], [3.192, 10.084, 5.815], [8.231, 4.339, 5.163], [9.396, 1.034, 11.746], [5.116, 2.912, 7.589], [6.744, 0.899, 8.378], [8.27, 6.753, 9.698], [7.1, 5.345, 5.845], [7.702, 2.66, 6.89], [7.386, 6.855, 8.348], [2.947, 9.991, 9.983], [7.171, 6.848, 5.164], [1.553, 3.822, 10.073], [4.889, 5.813, 9.412], [5.399, 1.536, 11.887], [8.191, 3.413, 10.902], [4.475, 10.344, 9.649], [8.12, 6.853, 11.328], [6.926, 9.611, 11.007], [1.708, 10.411, 6.447], [7.702, 8.119, 7.382], [9.097, 1.572, 5.074], [1.517, 6.12, 15.127], [3.712, 4.74, 17.805], [4.488, 10.1, 8.044], [6.295, 1.896, 7.187], [1.628, 7.77, 9.493], [2.69, 10.019, 14.925], [5.653, 8.899, 5.87], [4.717, 10.113, 6.435], [10.487, 3.394, 6.377], [1.235, 5.398, 10.236], [2.153, 6.678, 10.536], [3.754, 6.401, 10.412], [4.722, 5.968, 23.925], [9.025, 5.894, 19.957], [5.188, 6.019, 18.452], [6.16, 9.472, 22.399], [0.01, 2.394, 18.562], [8.001, 2.707, 16.04], [0.613, 5.487, 16.364], [7.749, 0.752, 19.748], [2.628, 7.746, 19.818], [6.68, 0.397, 18.039], [4.171, 10.22, 16.981], [1.23, 5.997, 20.153], [2.28, 5.97, 23.874], [0.91, 2.471, 22.394], [9.972, 9.47, 23.925], [5.046, 0.721, 22.108], [3.788, 6.022, 20.037], [2.528, 3.644, 16.42], [1.339, 0.702, 18.436], [10.294, 7.721, 22.111], [5.31, 9.456, 18.512], [5.047, 7.719, 22.112], [3.729, 9.655, 19.803], [10.296, 4.221, 22.109], [0.021, 9.512, 18.511], [2.28, 2.471, 23.867], [2.355, 4.759, 14.699], [8.826, 4.219, 23.502], [6.163, 2.47, 22.404], [7.763, 4.104, 19.768], [9.972, 5.97, 23.925], [7.94, 7.618, 19.87], [6.414, 9.527, 20.285], [5.046, 4.219, 22.111], [2.321, 0.718, 21.912], [0.721, 9.608, 16.512], [0.911, 5.971, 22.399], [2.28, 9.474, 23.872], [3.574, 4.218, 23.5], [7.531, 2.473, 23.881], [7.574, 4.216, 21.918], [4.397, 2.852, 16.074], [2.773, 4.229, 19.788], [0.022, 5.864, 18.49], [7.573, 0.726, 21.918], [1.186, 2.478, 20.309], [7.573, 7.72, 21.917], [4.721, 9.469, 23.923], [3.574, 0.718, 23.497], [6.561, 2.431, 20.288], [6.16, 5.969, 22.401], [6.526, 4.402, 18.214], [3.575, 7.719, 23.501], [7.53, 9.474, 23.872], [8.233, 5.445, 15.574], [2.324, 4.222, 21.913], [8.952, 9.401, 19.846], [8.825, 7.72, 23.501], [9.974, 2.469, 23.922], [10.294, 0.72, 22.107], [9.27, 0.685, 18.017], [1.415, 4.023, 18.317], [4.721, 2.468, 23.926], [3.713, 2.478, 19.631], [2.367, 2.1, 14.955], [2.642, 0.88, 19.92], [7.531, 5.971, 23.874], [7.669, 8.971, 15.85], [6.457, 5.997, 20.234], [2.323, 7.72, 21.917], [0.911, 9.47, 22.397], [8.826, 0.72, 23.502], [9.376, 4.184, 18.107], [5.832, 6.234, 16.443], [7.835, 0.531, 16.098], [1.359, 7.792, 18.216], [9.424, 0.614, 14.915], [0.445, 6.834, 14.15], [2.642, 7.159, 15.57], [9.596, 3.886, 15.615], [1.157, 0.846, 12.891], [3.99, 7.8, 18.132], [6.294, 4.057, 16.098], [0.543, 2.509, 16.498], [2.638, 8.826, 16.572], [6.179, 0.841, 15.108], [8.998, 2.417, 19.913], [9.232, 7.476, 17.967], [6.602, 7.779, 18.32], [10.409, 3.559, 13.919], [7.652, 7.181, 16.496], [1.82, 3.002, 12.96], [0.847, 0.645, 15.078], [4.23, 0.981, 15.097], [1.166, 9.369, 20.262]]}, "structure_after_r2SCAN": {"cell_angstrom": [10.5, 10.5, 29.0], "elements": "Si O O O O O O O O O Si O Si O O Si Si Si O O O O Si O O O O O Si O O Si O O O Si Si O O O O O O O O Si O Si O O Si Si Si O Si Si Si Si O O Si O O Si O O O Si O O Si O O O Hf Hf Hf O O Hf Hf O O O O Hf O O O Hf O O Hf O O O Hf O O Hf Hf Hf O Hf O O O O Hf O Hf O O O Hf Hf O O O O Hf O Hf O Hf O O O O Hf O O O O O O O Hf O O O O Hf Hf O O Zr O O O O Zr O O Dy O Zr O O O O O Zr Dy Zr Zr O", "tags": "10111111100010110000100100100100111111000100100010111111100011001100011121121111111122221112121212122121122122222111212221212212122211211121122211111111111111111111111", "positions_angstrom": [[6.9, 4.14, 11.201], [1.604, 3.578, 8.484], [9.131, 1.66, 9.291], [2.883, 3.375, 10.93], [7.29, 5.569, 11.902], [8.061, 9.776, 9.772], [6.712, 0.41, 11.855], [5.969, 4.606, 9.95], [5.482, 9.256, 10.324], [5.848, 6.997, 8.847], [1.526, 3.075, 6.951], [8.261, 9.441, 5.22], [9.431, 2.235, 10.756], [1.726, 1.472, 6.886], [9.652, 6.708, 11.885], [0.382, 7.411, 12.646], [8.939, 3.014, 5.866], [4.393, 4.19, 6.893], [9.164, 0.213, 7.343], [5.529, 4.785, 5.835], [4.823, 1.269, 10.313], [5.599, 0.946, 6.048], [9.341, 0.075, 5.725], [10.478, 8.982, 12.784], [7.541, 5.536, 7.404], [2.897, 3.779, 6.287], [4.367, 1.326, 12.954], [0.413, 10.182, 5.463], [8.28, 0.438, 8.663], [1.831, 7.281, 11.927], [4.138, 5.215, 8.126], [7.196, 8.347, 5.852], [0.407, 2.918, 10.806], [7.456, 8.23, 11.735], [0.502, 9.823, 10.341], [0.212, -0.156, 11.881], [1.663, 9.272, 9.32], [6.037, 3.044, 12.037], [1.435, 9.415, 7.703], [3.192, 10.084, 5.815], [8.231, 4.339, 5.163], [9.498, 0.935, 11.744], [5.116, 2.912, 7.589], [6.744, 0.899, 8.378], [8.301, 6.731, 9.674], [7.1, 5.345, 5.845], [7.702, 2.66, 6.89], [7.386, 6.855, 8.348], [2.933, 10.023, 9.979], [7.171, 6.848, 5.164], [1.616, 3.777, 10.07], [4.948, 5.758, 9.404], [5.475, 1.511, 11.798], [8.311, 3.38, 10.971], [4.474, 10.325, 9.641], [8.159, 6.823, 11.3], [6.944, 9.564, 10.955], [1.708, 10.411, 6.447], [7.702, 8.119, 7.382], [9.097, 1.572, 5.074], [1.746, 5.846, 14.9], [4.005, 4.478, 17.588], [4.488, 10.1, 8.044], [6.295, 1.896, 7.187], [1.875, 7.676, 9.371], [2.94, 9.768, 14.748], [5.653, 8.899, 5.87], [4.717, 10.113, 6.435], [10.487, 3.394, 6.377], [1.305, 5.349, 10.294], [2.263, 6.616, 10.511], [3.854, 6.277, 10.484], [5.123, 5.674, 23.692], [9.384, 5.618, 19.752], [5.51, 5.727, 18.244], [6.562, 9.178, 22.166], [0.333, 2.096, 18.373], [8.216, 2.42, 15.881], [0.935, 5.164, 16.17], [8.099, 0.464, 19.517], [2.973, 7.443, 19.585], [6.994, 0.109, 17.82], [4.474, 9.923, 16.772], [1.59, 5.708, 19.922], [2.681, 5.676, 23.641], [1.311, 2.177, 22.16], [10.374, 9.176, 23.692], [5.447, 0.427, 21.874], [4.143, 5.724, 19.832], [2.748, 3.416, 16.22], [1.685, 0.41, 18.176], [10.696, 7.427, 21.878], [5.643, 9.149, 18.28], [5.448, 7.425, 21.879], [4.094, 9.358, 19.584], [10.697, 3.927, 21.876], [0.348, 9.225, 18.302], [2.681, 2.177, 23.634], [2.598, 4.503, 14.444], [9.227, 3.925, 23.269], [6.564, 2.176, 22.17], [8.108, 3.82, 19.53], [10.374, 5.676, 23.692], [8.275, 7.33, 19.627], [6.78, 9.219, 20.041], [5.447, 3.925, 21.878], [2.723, 0.424, 21.678], [0.977, 9.283, 16.298], [1.312, 5.677, 22.166], [2.681, 9.18, 23.639], [3.975, 3.924, 23.266], [7.932, 2.179, 23.648], [7.975, 3.922, 21.685], [4.628, 2.591, 15.915], [3.122, 3.923, 19.553], [0.338, 5.582, 18.288], [7.975, 0.432, 21.685], [1.564, 2.174, 20.08], [7.974, 7.426, 21.684], [5.122, 9.175, 23.69], [3.975, 0.424, 23.264], [6.918, 2.141, 20.045], [6.561, 5.675, 22.168], [6.833, 4.124, 17.997], [3.976, 7.425, 23.268], [7.932, 9.18, 23.639], [8.511, 5.156, 15.374], [2.725, 3.928, 21.68], [9.308, 9.094, 19.637], [9.226, 7.426, 23.268], [10.375, 2.175, 23.689], [10.696, 0.426, 21.874], [9.59, 0.4, 17.849], [1.719, 3.733, 18.114], [5.122, 2.174, 23.692], [4.056, 2.176, 19.358], [2.594, 1.832, 14.861], [2.993, 0.576, 19.669], [7.932, 5.677, 23.641], [7.865, 8.7, 15.607], [6.82, 5.709, 20.005], [2.724, 7.426, 21.684], [1.312, 9.176, 22.164], [9.227, 0.426, 23.269], [9.679, 3.893, 17.911], [6.114, 5.944, 16.224], [8.035, 0.258, 15.874], [1.672, 7.501, 17.999], [9.656, 0.375, 14.755], [0.596, 6.594, 14.035], [2.88, 6.89, 15.314], [9.817, 3.581, 15.449], [1.324, 0.617, 12.782], [4.3, 7.503, 17.899], [6.515, 3.763, 15.897], [0.76, 2.235, 16.324], [2.921, 8.534, 16.348], [6.407, 0.613, 14.852], [9.35, 2.135, 19.73], [9.525, 7.171, 17.729], [6.914, 7.473, 18.088], [10.671, 3.282, 13.774], [7.927, 6.9, 16.247], [2.098, 2.723, 12.834], [1.071, 0.383, 14.954], [4.455, 0.74, 14.971], [1.541, 9.098, 20.024]]}, "notes_on_the_results": {"known_limit": "Where our DFT code holds a lanthanide's 4f shell in the core, it uses pslibrary's PAW files with an added f projector. That projector was set by agreement with VASP, so a repeat in VASP isn't wholly independent. "}, "run_times": ["melt and quench of 2 cells with the learned potential PET-MAD, 64 runs (167 atoms): 2,020 to 5,222 s each on 4 vCPUs (AMD EPYC, Intel Xeon).", "r²SCAN relaxation in our DFT code, 128 runs (167 atoms): 122 to 805 s each on 16 vCPUs (AMD EPYC, Intel Xeon).", "HSE06 single point in our DFT code, 4 runs (167 atoms): 458 to 646 s each on 16 vCPUs (AMD EPYC)."]}